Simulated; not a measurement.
{"formula": "CaLaN", "space_group": "P3m1", "property": "relaxed structure and formation energy", "method": {"name": "r²SCAN+rVV10", "program": "dft", "known_error": "On layered crystals in our tests, it missed measured formation enthalpies by 0.08 eV per atom and volumes by 1.9% on average. Its competing phases and elements may have used any of our builds. Put on one zero, their energies agreed within 0.13 meV per atom in nine of ten, but about one magnetic run in fifty ended in another state."}, "notes": ["A learned potential took the relaxation's first steps, and DFT finished it. No distortion of lower symmetry was looked for, except any that an order of spins or orbitals brings, so the crystal may be unstable against one.", "The hull is built from a list of measured and predicted phases of these elements, in the same method. Most of those were relaxed by a learned potential and then loosely by DFT, which in a few left the potential's cell as it was.", "The states at the Fermi level are averaged over about 0.1 eV.", "The formation energy is relative to fcc Ca, double hcp La and N₂ molecules."], "structure": {"cell": {"a": 3.606, "c": 6.44}, "sites": [["Ca", "1a", 0, 0, 0], ["La", "1b", "1/3", "2/3", 0.4321], ["N", "1c", "2/3", "1/3", 0.2276]], "relaxed_in": "r²SCAN+rVV10", "before_relaxation": {"source": "a calculated one from the Alexandria database", "space_group": "P3m1", "cell": {"a": 3.648, "c": 6.466}, "sites": [["Ca", "1a", 0, 0, 0], ["La", "1b", "1/3", "2/3", 0.4299], ["N", "1c", "2/3", "1/3", 0.2318]]}}, "values": {"formation_energy_eV_per_atom": -0.956, "energy_above_hull_meV_per_atom": 106, "cohesive_energy_eV_per_atom": 4.7, "band_gap_eV": 0.0, "states_at_fermi_level_per_eV_per_atom": 0.65, "unenhanced_sommerfeld_coefficient_mJ_per_K2_per_mol_of_atoms": 1.54, "density_g_per_cm3": 4.42, "volume_Å3_per_atom": 24.17, "magnetic_order": "none", "dimensions_of_bonding": 2, "is_polar": true, "nearest_neighbours_Å": {"La–N": 2.46, "Ca–N": 2.55}, "neighbours": {"Ca": "3 N at 2.55 Å and 3 La at 3.47 Å", "La": "3 N at 2.46 Å, 3 Ca at 3.47 Å and 6 La at 3.61 Å", "N": "3 La at 2.46 Å and 3 Ca at 2.55 Å [NLa₃Ca₃ octahedron, angles 88 to 94°]"}, "shortest_distances_of_other_pairs_Å": {"Ca–Ca": 3.61}, "lowest_mixture_of_other_formulas": [{"formula": "LaN", "space_group": "I4mm", "share_of_atoms": 0.667, "formation_energy_eV_per_atom": -1.593, "structure_is_from": "our own calculations"}, {"formula": "Ca", "share_of_atoms": 0.333}], "energy_above_that_mixture_meV_per_atom": 106}, "notes_on_the_results": {"notes": ["Through its 3 N, Ca shares edges with 3 La, and corners with 6 Ca (Ca–N–Ca 90°) and 3 La. Through its 3 N, La shares edges with 3 Ca, and corners with 3 Ca and 6 La (La–N–La 94°).", "The strongest bonds, judged by their lengths, form layers, and the shortest contact between those is Ca–La at 4.21 Å.", "Another structure of this formula, one from Alexandria in space group P4/nmm, lies 49 meV per atom below the crystal. That structure has a formation energy of −1.005 eV per atom and 24.7 Å³ per atom, and is listed with 6 atoms in its primitive cell. On its own mesh of k-points, that structure's gap is zero in r²SCAN+rVV10 (a full calculation may find another magnetic order, and a gap that differs by about 1 eV).", "The LaN in the mixture lies 10 meV per atom below a measured form, which is in space group Fm-3m (COD 1537959).", "No lower state came from starting with parallel or opposed spins."]}, "run_times": {"relaxation_and_ground_state": ["The learned potential PET-MAD, first guess at the structure, which DFT may not use (3 atoms): 12 s on 4 vCPUs (Intel Xeon).", "r²SCAN+rVV10 single point, 6 runs: from 8 s (3 atoms, 576 k-points, light settings) to 28 s (6 atoms, 288 k-points, spin-polarised, light settings) on 4 vCPUs (Intel Xeon), summing to 1.7 min.", "r²SCAN+rVV10 single point, 2 runs (6 atoms, 288 k-points, spin-polarised, light settings): 9 to 13 s each on 16 vCPUs (Intel Xeon).", "r²SCAN+rVV10 relaxation (3 atoms, 576 k-points, 7 steps): 13 s on 4 vCPUs (Intel Xeon).", "r²SCAN+rVV10 relaxation (3 atoms, 3,564 k-points, 6 steps): 20 s on 16 vCPUs (Intel Xeon).", "r²SCAN+rVV10 single point with band energies (3 atoms, 726 k-points, bands at 330 k-points): 12 s on 4 vCPUs (Intel Xeon).", "Together these used 20 vCPU-minutes."]}}